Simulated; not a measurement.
{"formula": "KGaTi2O6", "space_group": "C2/c", "property": "band gap", "method": {"name": "HSE06, without phonons or spin–orbit coupling, but for the values that name the coupling", "program": "dft"}, "notes": ["HSE06's band edges were sought on its k-mesh, at points where the ground state's bands lie at or near their edges, and where its own levels pointed to a narrower gap. So a place that symmetry doesn't fix is usually taken from those bands, and is only rough.", "Coordinates of k are in the reciprocal axes of the conventional cell."], "values": {"band_gap_eV": 5.16, "gap_type": "indirect, but nearly direct", "valence_top_at": "near k = (0, 1, 0.28)", "conduction_bottom_at": "near k = (0.04, 1, 0.05)", "least_direct_gap_eV": 5.18, "least_direct_gap_at": "near k = (0, 0.67, 0)", "band_gap_with_spin_orbit_eV": 5.16}, "structure": {"cell": {"a": 9.213, "b": 11.502, "c": 6.181, "beta": 112.55}, "sites": [["K", "4e", 0, 0.1047, 0.25], ["Ga", "4e", 0, 0.7992, 0.25], ["Ti", "8f", 0.1433, 0.421, 0.1577], ["O", "8f", 0.0782, 0.2823, 0.0231], ["O", "8f", 0.1195, 0.4608, 0.4444], ["O", "8f", 0.1461, 0.0987, 0.7217]], "relaxed_in": "r²SCAN", "starting_structure": "a calculated one from the Alexandria database"}, "ground_state": {"method": "r²SCAN", "program": "dft", "energy_above_hull_meV_per_atom": 56, "band_gap_eV": 3.95, "magnetic_order": "none"}, "notes_on_the_results": {"notes": ["At their nearest, the two edges' k-points lie 0.24 Å⁻¹ apart.", "Spin–orbit coupling doesn't change the gap in r²SCAN on this structure, and so is taken not to change HSE06's."], "on_the_method": {"known_error": "In our tests on 35 oxides of early transition metals to which it gave over 4 eV, HSE06's gap was always wider than the measured one, mostly an edge of absorption, by 1.0 eV on average."}}, "run_times": {"this_property": ["HSE06 single point with band energies (20 atoms, 3×3×3 k-mesh, bands at 9 k-points): 30 s on 16 vCPUs (Intel Xeon).", "r²SCAN+SOC single point with band energies (20 atoms, 36 k-points, with a search for the band edges over many further k-points): 17 s on 16 vCPUs (Intel Xeon).", "Together these used 13 vCPU-minutes.", "Of these, the runs added for a study of the band edges with spin–orbit coupling (methods run: r²SCAN+SOC) used 4.5 vCPU-minutes.", "A calculation may also rest on runs that weren't added for it."]}}